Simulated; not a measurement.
{"formula": "In3Ga12Sn", "space_group": "P4/mmm", "property": "plasma frequency and Fermi velocity", "method": {"name": "r²SCAN", "program": "The DFT code and BoltzTraP2 26.3.1", "known_error": "In our tests on 28 metals, its plasma frequencies missed the measured ones by 13% in the median and were mostly too high, most of all in the magnets Fe and FeSn, at 1.7 and 2.6 times the measured."}, "notes": ["BoltzTraP2 interpolated the bands from 2760 irreducible k-points. The sums over the Fermi surface are at 300 K, without spin–orbit coupling. The plasma frequency is Drude's, unscreened. All electrons are taken to have one mean free path λ, which isn't calculated. Correlations that make electrons heavier are left out.", "The remaining notes are on the crystal's structure and ground state.", "r²SCAN puts grey tin, the reference for Sn, about 0.1 eV per atom too far below white tin, the metal (against the real difference in Mehl et al., arXiv:2010.07168). So a metal's formation energy can be about 0.1 eV too high for each Sn atom, as our fit to measured intermetallics also finds, with a wide scatter. That changes its energy above the hull only where elemental Sn is a competing phase."], "caution": "The crystal's structure or ground state is in some doubt; see the notes after the results.", "values": {"plasma_frequency_eV": 8.6, "rms_fermi_velocity_1e5_m_per_s": 12.1, "resistivity_times_mean_free_path_1e-16_ohm_m2": 8.46, "lowest_plasma_frequency_eV": 6.76, "highest_plasma_frequency_eV": 9.39, "resistivity_times_mean_free_path_along_best_axis_1e-16_ohm_m2": 7.2, "resistivity_times_mean_free_path_along_worst_axis_1e-16_ohm_m2": 13.1}, "structure": {"cell": {"a": 4.034, "c": 20.125}, "sites": [["In", "1a", 0, 0, 0], ["In", "2g", 0, 0, 0.235], ["Ga", "1c", 0.5, 0.5, 0], ["Ga", "1d", 0.5, 0.5, 0.5], ["Ga", "2h", 0.5, 0.5, 0.2786], ["Ga", "4i", 0, 0.5, 0.1194], ["Ga", "4i", 0, 0.5, 0.3766], ["Sn", "1b", 0, 0, 0.5]], "relaxed_in": "r²SCAN", "starting_structure": "a calculated one from the Alexandria database"}, "ground_state": {"method": "r²SCAN", "program": "dft", "energy_above_hull_meV_per_atom": 149, "magnetic_order": "none"}, "notes_on_the_results": {"notes": ["The plasma frequency is 9.39 eV in the ab plane and 6.76 along c, with a root mean square of 8.60. On their own k-mesh, these sums have 0.39 states per eV and atom at the Fermi level.", "The resistivity times λ is 7.20 × 10⁻¹⁶ Ω m² in the ab plane and 13.1 along c, with a harmonic mean of 8.46.", "The remaining notes are on the crystal's structure and ground state.", "The crystal's relaxation moved far from the starting structure.", "Started from a learned potential's guess instead, DFT relaxes the crystal into another form, with space group P4/mmm and 20.50 Å³ per atom, which is 3 meV per atom lower."]}, "run_times": {"this_property": ["r²SCAN single point with band energies, 12 runs (16 atoms, 128 k-points): from 14 s (bands at 40 k-points) to 3.0 min (bands at 1,380 k-points) on 16 vCPUs (Intel Xeon), summing to 14 min.", "BoltzTraP2, band interpolation and Boltzmann transport, 6 runs (16 atoms): from 13 s (14 bands, 40 irreducible k-points) to 88 s (15 bands, 2,760 irreducible k-points) on 4 vCPUs (AMD EPYC), summing to 3.3 min.", "Together these used 4.0 vCPU-hours."]}}